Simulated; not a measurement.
{"formula": "SmSI", "space_group": "R-3m", "property": "orbital make-up of the electronic states", "method": {"name": "r²SCAN+rVV10, with Löwdin's projections of the states", "program": "our DFT code", "known_error": "In our tests on 61 crystals, our DFT code and VASP agreed within 0.05 eV on a centre and 1 point on a share nine times in ten, but another choice of orbitals often changes a share by 10 to 60% of itself, and typically moves a centre by 0.1 eV, or by 0.3 for an early metal's d and 0.7 for a metal's p."}, "notes": ["Our DFT code projects the states on free atoms' orbitals, made orthogonal by Löwdin's method, and our own script averages over energy, so counts and shares are approximate.", "A shell's centre is the mean energy of the middle 80% of its filled states, over all its element's atoms, and its marks are the means around their 10% and 90% points. Its count includes its share of the bonds, so a formally empty shell has one too.", "Energies are from the valence-band top, and states are counted down to −17 eV. A shell may have gaps between its marks, so its centre is a mean and needn't be a level. Weight in a distant band can pull a mark far out, and the centre too.", "The shares of the highest filled and the lowest empty state are means over any states that are degenerate with them. Those within 0.3 eV can differ, since a flatter band nearby can outweigh that state.", "The rest of the states lies in shells that aren't named, such as most elements' outer s, or in no orbital, as between the atoms. Most metals' empty p shells aren't projected on, so their neighbours' counts and shares take in part of that weight.", "The d shell of Sm is wide enough to take in part of the neighbours' states, so its weight in the filled states can be too high.", "These states are calculated without spin–orbit coupling, which would split I 5p.", "The remaining notes are on the crystal's structure and ground state.", "Sm is calculated as trivalent, with its 4f electrons held in the core, so their moment and levels are left out. Its PAW file is pslibrary's, regenerated with an added f projector that was set by agreement with VASP.", "Sm's empty 4f level may really lie below the conduction band, and narrow the gap.", "The gap in r²SCAN+rVV10 is usually too narrow, unless a real 4f level lies inside it.", "With spin–orbit coupling a gap in r²SCAN+rVV10 is usually too narrow, so it needn't be nearer the real one than the gap without.", "The ground state's values with spin–orbit coupling are our DFT code's without it, plus the changes that VASP finds in r²SCAN, since our DFT code can't add it with our PAW files that hold 4f electrons in the core."], "caution": "The crystal's structure or ground state is in some doubt; see the notes after the results.", "values": {"filled_shells": {"Sm 5d": {"electrons_per_atom": 1.8, "centre_eV": null, "lower_mark_eV": null, "upper_mark_eV": -0.9}, "S 3p": {"electrons_per_atom": 4.7, "centre_eV": -2.05, "lower_mark_eV": -3.3, "upper_mark_eV": -0.7}, "I 5p": {"electrons_per_atom": 5.3, "centre_eV": -1.66, "lower_mark_eV": -2.8, "upper_mark_eV": -0.7}}, "shares_within_0.3_eV_of_the_valence_band_top_percent": {"S 3p": 51, "I 5p": 42, "Sm 5d": 4, "the rest": 2}, "shares_within_0.3_eV_of_the_conduction_band_bottom_percent": {"Sm 5d": 83, "S 3p": 5, "I 5p": 4, "the rest": 9}, "shares_of_the_highest_filled_state_percent": {"S 3p": 52, "I 5p": 43, "Sm 5d": 3, "the rest": 2}, "shares_of_the_lowest_empty_state_percent": {"Sm 5d": 85, "I 5p": 6, "S 3p": 4, "the rest": 6}}, "structure": {"cell": {"a": 4.552, "c": 32.735}, "sites": [["Sm", "6c", 0, 0, 0.1119], ["S", "6c", 0, 0, 0.1982], ["I", "6c", 0, 0, 0.3842]], "relaxed_in": "r²SCAN+rVV10", "starting_structure": "a measured one from the Crystallography Open Database"}, "ground_state": {"method": "r²SCAN+rVV10", "program": "our DFT code", "energy_above_hull_meV_per_atom": 0, "magnetic_order_without_4f_moments": "none"}, "notes_on_the_results": {"notes": ["Part of Sm 5d lies far down, among the s bands, which pull its lower mark down to −10.7 eV, and can pull its centre too, which comes out at −3.05 eV, so neither is given as a value.", "The remaining notes are on the crystal's structure and ground state.", "The ground state's band edges weren't searched for again with spin–orbit coupling, so its gap with that may be too wide."]}, "run_times": {"this_property": ["Our DFT code, r²SCAN+rVV10 single point with density of states (6 atoms, 7×7×7 k-mesh, 14×14×14 k-mesh for the density of states): 16 s on 16 vCPUs (AMD EPYC)."]}}